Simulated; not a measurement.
{"formula": "CrFeP2", "space_group": "Pmc2_1", "property": "magnetocrystalline anisotropy and orbital moments", "method": {"name": "r²SCAN with spin–orbit coupling, in the projected form, by second variation, summed by tetrahedra, without the spins' canting", "program": "dft", "known_error": "On 20 ferromagnetic metals in our tests, given their measured structures and orders, it had the measured easy direction for 16 and the anisotropy constant within a factor of two for 10, but another order can reverse its sign. r²SCAN has no unique form for spins that can tilt. On 60 random magnets with small cells, in the DFT code but with smearing, older PAW data and coarser k-meshes, the spin–orbit part in its multicollinear form, which we trust less, differed from the projected form's by a median of 21%, and had the other sign for 6."}, "notes": ["In the calculated order, spins are opposed in all of the Fe–Fe pairs at 2.72 Å and in none of the Cr–Fe pairs at 2.81 Å. The real crystal's pattern can be another.", "The anisotropy is for 0 K, and includes the dipolar energy. We haven't tested the orbital moments against measurements.", "An element's sites are numbered as they come in the structure.", "The remaining notes are on the crystal's structure and ground state.", "r²SCAN puts the magnetic metals Cr, Fe and Co too low in energy beside many of their compounds, so one that has been made can seem unstable, most of all where that element is among its competing phases.", "r²SCAN can give a metal moments that are too large, or that the real one lacks, and can choose the wrong order."], "structure": {"cell": {"a": 3.062, "b": 5.92, "c": 5.298}, "sites": [["Cr", "2a", 0, 0.0483, 0], ["Fe", "2b", 0.5, 0.4465, 0.0116], ["P", "2a", 0, 0.3234, 0.3158], ["P", "2b", 0.5, 0.1921, 0.6941]], "relaxed_in": "r²SCAN", "starting_structure": "a calculated one from the Materials Project"}, "values": {"anisotropy_constant_MJ_per_m3": 0.18, "anisotropy_energy_meV_per_magnetic_atom": 0.026, "easy_axis": "c", "hard_axis": "b", "direction_is_clear_of_the_k_point_error": true, "orbital_moments_μB": {"spins along c": {"Cr": -0.006, "Fe": 0.026}, "spins along a": {"Cr": 0.009, "Fe": 0.028}}}, "ground_state": {"method": "r²SCAN", "program": "dft", "energy_above_hull_meV_per_atom": 40, "magnetic_order": "antiferromagnetic"}, "notes_on_the_results": {"notes": ["Spin–orbit coupling is added to the collinear state by second variation. In r²SCAN the spin moments within atomic spheres are Cr ±1.58, Fe ±1.47, P2 ±0.07 μB. The magnetic atoms are taken to be those of Cr and Fe.", "The easiest direction is c. Spins along a cost 0.0265 meV per magnetic atom more, and along b, the hardest, 0.0314. The barrier between the first two is K = 0.177 MJ/m³, to within about 0.006 from the k-points and how they are summed.", "In meV per magnetic atom, the energy along a less that along c is made of +0.0395 from spin–orbit coupling in second variation with smearing, +0.0000 from removing the smearing and −0.0131 from the dipolar fields between the atoms (without a sample's shape). Half the change in each element's spin–orbit energy is Cr +0.0080, Fe +0.0303, P +0.0009. That splits what two elements cause together equally between them, and would add up to the first part if second order were exact.", "Orbital moments are means over a site's atoms, projected on orthogonalised (Löwdin) atomic orbitals, in second variation, and positive where parallel to the atom's spin.", "The dipolar part is summed over the spin density of the run without spin–orbit coupling. It leaves out each atom's field on itself, taking an atom to be all the points that lie nearest to it. With touching spheres as the atoms, it would be −0.0134 meV per magnetic atom, in place of −0.0131.", "In its projected form, r²SCAN sees the spin density only along the direction that is being tested, so a tilt of the spins away from that direction has no exchange field. Symmetry lets the spins cant when they lie along some of these directions. The projected form leaves out the energy of that canting, which can exceed the whole anisotropy, and reverse its sign.", "The finest k-mesh has 1,728 points. The directions' energies are summed on it by tetrahedra, which have no smearing but converge more slowly with the k-mesh. The density, the spin and orbital moments and the elements' shares have a Gaussian smearing of 0.1 eV. The PAW data and the cutoff, of 561 eV, are the defaults of the DFT code."]}, "run_times": {"this_property": ["r²SCAN single point (16 atoms, 216 k-points, spin-polarised): 82 s on 4 vCPUs (Intel Xeon).", "NumPy and SciPy, dipolar sum over the spin density: 11 s on 4 vCPUs (Intel Xeon).", "r²SCAN single point with force-theorem magnetic anisotropy, continued from the converged state (16 atoms, 216 k-points, 1,728-point k-mesh for the non-self-consistent bands, spin-polarised): 20 min on 4 vCPUs (Intel Xeon).", "Together these used 88 vCPU-minutes."]}}